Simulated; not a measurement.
{"formula": "SrRhAsO6", "space_group": "P312", "property": "effective masses", "method": {"name": "r²SCAN without spin–orbit coupling or phonons, as the bare bands' conductivity masses, averaged over each edge's carriers at 300 K", "program": "The DFT code and BoltzTraP2 26.3.1", "known_error": "We have no test on magnets or on bands as narrow as its electrons', whose masses depend strongly on the functional, and whose real carriers often hop as small polarons."}, "notes": ["A carrier's mass is the harmonic mean over directions.", "The distance to the next band is the least at one k-point, among the states within 0.1 eV of the edge.", "The moments are held in their order, which a real crystal may have lost at 300 K. Another order, even of nearly the same energy, can halve or double a heavy mass.", "Values are capped at 50 mₑ. A heavier mass is only rough, and the interpolation's noise can make it far too light.", "The remaining notes are on the crystal's structure and ground state.", "r²SCAN can choose the wrong magnetic order, or give one to a crystal that really has none."], "caution": "Some of these results are doubtful; see the notes after them.", "structure": {"cell": {"a": 5.034, "c": 5.398}, "sites": [["Sr", "1a", 0, 0, 0], ["Rh", "1d", "1/3", "2/3", 0.5], ["As", "1f", "2/3", "1/3", 0.5], ["O", "6l", 0.3897, 0.0164, 0.3043]], "relaxed_in": "r²SCAN", "starting_structure": "a calculated one from the Alexandria database"}, "values": {"electron_mass_mₑ": 14, "electron_masses_by_direction_mₑ": {"in the ab plane": 9.2, "along c": "over 50"}, "electron_density_of_states_mass_mₑ": 12, "effective_density_of_conduction_states_at_300_K_per_cm3": 1.1e+21, "distance_to_the_next_conduction_band_of_its_spin_eV": 0.1, "hole_mass_mₑ": 2.0, "hole_masses_by_direction_mₑ": {"in the ab plane": 1.3, "along c": 46}, "hole_density_of_states_mass_mₑ": 3.6, "effective_density_of_valence_states_at_300_K_per_cm3": 1.7e+20, "distance_to_the_next_valence_band_of_its_spin_eV": 0.38}, "ground_state": {"method": "r²SCAN", "program": "dft", "energy_above_hull_meV_per_atom": 89, "magnetic_order": "antiferromagnetic"}, "notes_on_the_results": {"notes": ["Electrons: 9.25 mₑ in the ab plane and 3800 along c, with a harmonic mean of 13.9. Their density-of-states mass, with all bands and valleys, is 12.3 mₑ. At the edge's own wavevector, the next band of its spin lies 0.41 eV higher. Among the states within 0.1 eV of the edge, that vertical distance falls to about 0.10 eV.", "The gap of these bands, 0.26 eV, is well under HSE06's, 1.48, but HSE06 can overstate the gaps of such compounds, so either may be the nearer.", "The real crystal may be a metal, without these band edges.", "The magnetic cell is twice as large as the crystal's primitive cell. That folds the bands, so the next band can be the same one, brought from another wavevector.", "The remaining notes are on the crystal's structure and ground state.", "Without a U, the gap in r²SCAN of a compound with moments on an open d shell can be several times too narrow.", "The ground state leaves out spin–orbit coupling, which is strong on Rh, and can change or remove the moments, and with them the order and any gap."]}, "run_times": {"this_property": ["r²SCAN single point with band energies, 6 runs (18 atoms, 256 k-points, spin-polarised): from 15 s (bands at 2 k-points) to 70 s (bands at 320 k-points) on 16 vCPUs (AMD EPYC), summing to 3.8 min.", "BoltzTraP2, band interpolation and Boltzmann transport (18 atoms, 8 bands, 182 irreducible k-points): 14 s on 4 vCPUs (AMD EPYC).", "Together these used 62 vCPU-minutes."]}}